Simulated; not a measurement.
{"material": "amorphous La₀.₇Hf₀.₃O₁.₄₁N₀.₁₆ on 4H-SiC", "family": "amorphous insulators on GaN and silicon carbide", "design": {"channel": "4H-SiC", "host": "La", "guest": "Hf", "share": 0.3, "nitrogen": 0.1}, "what": "one cell of amorphous La₀.₇Hf₀.₃O₁.₄₁N₀.₁₆", "formula": "Hf11La26N6O52", "method": "Quenched from the melt with the learned potential PET-MAD, which also gave the vibrations, and relaxed with its cell in r²SCAN (our DFT code). The gap with vibrations is from one snapshot, so its difference from the gap at rest is noisy. A gap is at Γ. It passes over one filled level for every 20 anions, and up to as many empty ones that are spread over fewer than ten atoms. The optical permittivity is from r²SCAN in VASP.", "check_against_measurements": {"summary": "Barriers for holes were compared with 18 photoemission values from three groups, mostly of simple oxides on GaN. A change of insulator within one group's values was 0.63 eV off, against 1.03 eV for predicting no change, but among the metal oxides alone it was hardly better than predicting no change. Barriers for electrons failed the same check (1.6 eV off, no better than no change), and oxynitrides, the interface's own dipole and the other properties are unchecked.", "properties": {"barrier for holes": {"bar": "missed, with an error in a change of 0.63 eV, where 0.5 was allowed and predicting no change gives 1.03", "least_change_taken_as_resolved": "0.65 eV"}}, "failed": {"barrier for electrons": "an error in a change of 1.63 eV, against a bar of 0.50 and 1.60 for predicting no change"}}, "known_limit": "Against 12 measured cases on GaN and SiC, ten of this method's conduction edges were within about 0.8 eV, as often high as low. MgO's was about 3 eV too low, and that of an oxide of Al and Ti 1.5 eV too high. So a change in the barrier for electrons between insulators was no better than predicting none.", "caveats": ["By our own rule, a cell is partly crystallised if its cations' strongest Bragg peak is over half a perfect crystal's. Glassy ones have 0.15 to 0.4 of it, and some lie between.", "The hybrid's gaps of these glasses can miss those of real films by about 2 eV either way. Silica's is 9.9 eV against a measured 8.9 (Afanas'ev and Stesmans, 2000), and MgO's barriers on GaN are 2.3 eV for holes and 0.1 for electrons, against a measured 1.2 and 2.8 (Supardan and colleagues, 2019)."], "quench_ps": 13.8, "partly_crystallised": false, "density_g_cm3": 6.985, "optical_permittivity_zz": 4.433, "gap_ev": {"r2scan": 3.37, "hse06": 4.197, "dielectric_dependent_pbe0": 4.743, "dielectric_dependent_pbe0_with_vibrations": 4.775}, "cations": {"Hf": {"anions_around": 5.545, "median_bond_angstrom": 2.09}, "La": {"anions_around": 6.692, "median_bond_angstrom": 2.492}}, "largest_force_left_ev_angstrom": 0.023, "structure_from_learned_potential": {"lattice_angstrom": [[11.441, 0.0, 0.0], [0.0, 11.441, 0.0], [0.0, 0.0, 11.441]], "sites_fractional": [["O", 0.9109, 0.0357, 0.431], ["O", 0.8939, 0.592, 0.1425], ["O", 0.7539, 0.033, 0.6958], ["Hf", 0.5848, 0.1296, 0.6476], ["Hf", 0.1359, 0.692, 0.4509], ["O", 0.9572, 0.3998, 0.682], ["La", 0.8604, 0.7267, 0.2891], ["O", 0.902, 0.1958, 0.8196], ["Hf", 0.8132, 0.9685, 0.1126], ["La", 0.9057, 0.6685, 0.6907], ["La", 0.1398, 0.9124, 0.7933], ["Hf", 0.558, 0.8704, 0.1769], ["O", 0.256, 0.905, 0.9704], ["O", 0.1279, 0.8109, 0.5962], ["La", 0.1462, 0.9216, 0.1409], ["La", 0.6789, 0.6164, 0.9948], ["La", 0.5642, 0.6342, 0.6978], ["O", 0.9504, 0.6719, 0.4706], ["O", 0.3052, 0.6841, 0.5107], ["O", 0.022, 0.0087, 0.9464], ["N", 0.7664, 0.0331, 0.9593], ["La", 0.9776, 0.4537, 0.472], ["La", 0.4608, 0.3551, 0.7647], ["O", 0.3456, 0.5501, 0.7732], ["O", 0.2958, 0.3458, 0.6427], ["Hf", 0.455, 0.526, 0.1529], ["O", 0.4301, 0.4883, 0.3142], ["O", 0.6118, 0.4818, 0.8375], ["La", 0.5455, 0.6476, 0.3839], ["O", 0.8833, 0.1195, 0.1982], ["N", 0.4915, 0.6958, 0.1536], ["Hf", 0.8812, 0.017, 0.8223], ["La", 0.2995, 0.4241, 0.4551], ["La", 0.7898, 0.4027, 0.2148], ["La", 0.3435, 0.7217, 0.9609], ["O", 0.999, 0.37, 0.2469], ["La", 0.9408, 0.1992, 0.6161], ["O", 0.5439, 0.7191, 0.886], ["O", 0.9496, 0.8593, 0.148], ["La", 0.9774, 0.2073, 0.019], ["La", 0.1465, 0.3875, 0.7847], ["La", 0.6248, 0.9097, 0.8528], ["La", 0.7032, 0.8913, 0.5368], ["O", 0.1248, 0.6886, 0.8212], ["O", 0.9959, 0.0005, 0.6634], ["O", 0.2884, 0.2726, 0.3084], ["O", 0.5275, 0.4821, 0.5408], ["O", 0.1474, 0.7156, 0.0837], ["O", 0.7976, 0.3187, 0.0207], ["N", 0.5446, 0.1555, 0.8257], ["O", 0.6727, 0.292, 0.647], ["O", 0.3372, 0.7967, 0.7433], ["O", 0.6533, 0.0815, 0.4633], ["La", 0.4677, 0.1398, 0.334], ["Hf", 0.6892, 0.4131, 0.5153], ["O", 0.7624, 0.5232, 0.621], ["O", 0.2889, 0.0345, 0.715], ["La", 0.6328, 0.1895, 0.0436], ["O", 0.1212, 0.2069, 0.7181], ["N", 0.824, 0.2957, 0.4331], ["O", 0.1451, 0.5497, 0.3491], ["O", 0.6048, 0.4569, 0.1025], ["La", 0.7929, 0.386, 0.8117], ["O", 0.3089, 0.508, 0.0638], ["O", 0.4398, 0.1739, 0.1051], ["O", 0.9178, 0.8371, 0.8204], ["O", 0.7239, 0.8109, 0.0809], ["O", 0.5433, 0.9545, 0.6616], ["O", 0.6724, 0.0157, 0.2056], ["O", 0.6521, 0.2424, 0.2589], ["O", 0.113, 0.3057, 0.4903], ["O", 0.0939, 0.8356, 0.3565], ["O", 0.1247, 0.5611, 0.5934], ["O", 0.4497, 0.9378, 0.299], ["Hf", 0.0532, 0.9496, 0.4985], ["La", 0.9705, 0.7243, 0.9792], ["O", 0.681, 0.7988, 0.3302], ["O", 0.3186, 0.2773, 0.8911], ["N", 0.4334, 0.1656, 0.5524], ["La", 0.3752, 0.8991, 0.5639], ["O", 0.151, 0.1329, 0.1338], ["La", 0.3743, 0.0784, 0.9085], ["Hf", 0.2535, 0.1691, 0.6035], ["La", 0.2823, 0.291, 0.0947], ["Hf", 0.7732, 0.1445, 0.3503], ["N", 0.1815, 0.0596, 0.4739], ["O", 0.7237, 0.5295, 0.3704], ["O", 0.096, 0.3722, 0.9927], ["O", 0.8539, 0.5853, 0.8743], ["Hf", 0.2418, 0.6579, 0.6907], ["O", 0.5037, 0.935, 0.0216], ["O", 0.7242, 0.7639, 0.6952], ["La", 0.088, 0.1944, 0.3231], ["La", 0.1025, 0.5182, 0.1474], ["O", 0.5372, 0.7664, 0.536]]}, "structure_after_r2scan": {"lattice_angstrom": [[11.716, -0.124, 0.038], [-0.124, 11.82, 0.088], [0.038, 0.088, 11.144]], "sites_fractional": [["O", 0.9361, 0.0714, 0.4342], ["O", 0.8728, 0.5904, 0.1284], ["O", 0.7494, 0.0158, 0.7001], ["Hf", 0.5972, 0.1087, 0.6504], ["Hf", 0.1106, 0.7198, 0.44], ["O", 0.9897, 0.3861, 0.7032], ["La", 0.8546, 0.71, 0.2895], ["O", 0.9056, 0.1865, 0.8168], ["Hf", 0.8041, 0.9605, 0.1192], ["La", 0.8905, 0.6946, 0.695], ["La", 0.1472, 0.9293, 0.7934], ["Hf", 0.5599, 0.8524, 0.1845], ["O", 0.2507, 0.9174, 0.9782], ["O", 0.1621, 0.8359, 0.5857], ["La", 0.1238, 0.9385, 0.1388], ["La", 0.6853, 0.6079, 0.9819], ["La", 0.5172, 0.6385, 0.7069], ["O", 0.9368, 0.791, 0.4807], ["O", 0.2635, 0.6533, 0.488], ["O", 0.0171, 0.0044, 0.9507], ["N", 0.7624, 0.0307, 0.9649], ["La", 0.9725, 0.4623, 0.4959], ["La", 0.4902, 0.3423, 0.7574], ["O", 0.2969, 0.5326, 0.7168], ["O", 0.3304, 0.3191, 0.6234], ["Hf", 0.4556, 0.5233, 0.1518], ["O", 0.4357, 0.4734, 0.3171], ["O", 0.6184, 0.4818, 0.8256], ["La", 0.553, 0.6318, 0.3873], ["O", 0.8822, 0.105, 0.1972], ["N", 0.4832, 0.6883, 0.1707], ["Hf", 0.8773, 0.0139, 0.8253], ["La", 0.2976, 0.4457, 0.468], ["La", 0.7895, 0.4054, 0.2078], ["La", 0.342, 0.7411, 0.988], ["O", 0.9804, 0.3526, 0.2063], ["La", 0.9856, 0.1967, 0.6234], ["O", 0.5341, 0.7061, 0.8977], ["O", 0.9363, 0.8501, 0.1528], ["La", 0.9786, 0.2107, 0.0246], ["La", 0.1799, 0.3715, 0.7897], ["La", 0.6363, 0.8857, 0.8596], ["La", 0.6934, 0.8754, 0.5316], ["O", 0.1031, 0.7197, 0.812], ["O", 0.993, 0.9894, 0.6698], ["O", 0.2175, 0.3742, 0.27], ["O", 0.5437, 0.4861, 0.5516], ["O", 0.1478, 0.7091, 0.0841], ["O", 0.7995, 0.3157, 0.0117], ["N", 0.5523, 0.1506, 0.8258], ["O", 0.659, 0.2838, 0.638], ["O", 0.3414, 0.7684, 0.7429], ["O", 0.6776, 0.0742, 0.4646], ["La", 0.508, 0.11, 0.327], ["Hf", 0.6981, 0.4101, 0.5172], ["O", 0.8012, 0.4998, 0.6137], ["O", 0.3105, 0.0205, 0.7252], ["La", 0.6464, 0.183, 0.0378], ["O", 0.1527, 0.1872, 0.7298], ["N", 0.832, 0.3047, 0.4375], ["O", 0.0404, 0.6, 0.3382], ["O", 0.6053, 0.4644, 0.1019], ["La", 0.8148, 0.3892, 0.8064], ["O", 0.3171, 0.5109, 0.055], ["O", 0.4492, 0.1687, 0.1158], ["O", 0.869, 0.8367, 0.8459], ["O", 0.7092, 0.8103, 0.0806], ["O", 0.5465, 0.9389, 0.6688], ["O", 0.6611, 0.0067, 0.2035], ["O", 0.6737, 0.2331, 0.2547], ["O", 0.1174, 0.3392, 0.4963], ["O", 0.1188, 0.8688, 0.3466], ["O", 0.0609, 0.6198, 0.5907], ["O", 0.466, 0.9204, 0.3225], ["Hf", 0.0535, 0.9593, 0.4943], ["La", 0.9724, 0.7198, 0.9857], ["O", 0.6781, 0.7871, 0.3324], ["O", 0.3402, 0.274, 0.8904], ["N", 0.4488, 0.1163, 0.5383], ["La", 0.3822, 0.8982, 0.5535], ["O", 0.1547, 0.1419, 0.1454], ["La", 0.3903, 0.071, 0.923], ["Hf", 0.2851, 0.152, 0.6077], ["La", 0.2933, 0.2899, 0.0915], ["Hf", 0.7939, 0.153, 0.3592], ["N", 0.1737, 0.0852, 0.4859], ["O", 0.7307, 0.53, 0.3717], ["O", 0.1159, 0.3597, 0.9912], ["O", 0.8595, 0.5807, 0.8674], ["Hf", 0.2129, 0.6724, 0.6818], ["O", 0.4898, 0.9089, 0.0268], ["O", 0.6989, 0.7453, 0.6923], ["La", 0.0859, 0.2218, 0.3273], ["La", 0.1102, 0.5049, 0.1514], ["O", 0.5169, 0.7549, 0.5325]]}, "run_times": ["r²SCAN and HSE06 on the channel's crystal in our DFT code (8 atoms): 8 s on 16 vCPUs (Intel Xeon).", "melt, quench and vibrations of the glass with PET-MAD, 6 runs (95 atoms): 1,809 to 1,897 s each on 4 vCPUs (AMD EPYC).", "r²SCAN relaxation of the glass in our DFT code, 6 runs (95 atoms): 233 to 1,600 s each on 16 vCPUs (AMD EPYC, Intel Xeon).", "levels of the glass in our DFT code, once with HSE06 and twice with dielectric-dependent PBE0, 6 runs (95 atoms): 340 to 609 s each on 16 vCPUs (AMD EPYC, Intel Xeon).", "melt and quench of the insulator on the channel with PET-MAD, 10 runs (267 atoms): 984 to 2,404 s each on 16 vCPUs (AMD EPYC).", "r²SCAN relaxation of the stack in our DFT code, 10 runs (363 atoms): 242 to 751 s each on 16 vCPUs (AMD EPYC, Intel Xeon)."]}